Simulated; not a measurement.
{"formula": "Na4CuAgP2", "space_group": "C2/m", "property": "Bader charges", "method": {"name": "r²SCAN, with Bader's analysis of the density", "program": "our DFT code", "known_error": "In our tests on over 100 crystals, our DFT code's and VASP's mean charges of an element differed by 0.01 e in the median, and by about 0.3 e at most, in perchlorates, where our DFT code's match a calculation with all the electrons."}, "notes": ["A Bader charge is not an oxidation state: in a salt it's usually smaller, and in an alloy it also counts how the atoms share the space.", "Our own script averages the atoms' charges, and gives any maximum of the density on a bond between two like atoms of a non-metal or metalloid to those atoms."], "structure": {"cell": {"a": 7.048, "b": 8.631, "c": 5.367, "beta": 92.27}, "sites": [["Na", "8j", 0.1411, 0.3256, 0.2477], ["Cu", "2a", 0, 0, 0], ["Ag", "2c", 0, 0, 0.5], ["P", "4i", 0.2695, 0, 0.2313]], "relaxed_in": "r²SCAN", "starting_structure": "a calculated one from the Open Quantum Materials Database"}, "values": {"mean_charges_e": {"Na": 0.81, "Cu": -0.11, "Ag": -0.31, "P": -1.42}, "mean_basin_volumes_Å3": {"Na": 10.1, "Cu": 21.2, "Ag": 28.1, "P": 36.8}}, "ground_state": {"method": "r²SCAN", "program": "our DFT code", "energy_above_hull_meV_per_atom": 0, "magnetic_order": "none"}, "repeats": [{"of": "Bader's analysis", "report": ["The program critic2 divided VASP's r²SCAN density of our DFT code's structure among the atoms by Bader's method.", "Bader charges, in e, as each element's mean: Na +0.81, Cu −0.11, Ag −0.33 and P −1.40."]}], "notes_on_the_results": {"notes": ["The remaining notes are on the crystal's structure and ground state.", "At its size, the gap in r²SCAN is typically 20 to 40% too narrow, by our tests, and can be under half the real one."]}, "run_times": {"this_property": ["Our DFT code, r²SCAN single point with Bader charges (8 atoms, 240 k-points): 34 s on 4 vCPUs (Intel Xeon)."]}}